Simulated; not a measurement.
{"formula": "SrCu2In", "space_group": "R-3m", "property": "plasma frequency and Fermi velocity", "method": {"name": "r²SCAN", "program": "The DFT code and BoltzTraP2 26.3.1", "known_error": "In our tests on 28 metals, its plasma frequencies missed the measured ones by 13% in the median and were mostly too high, most of all in the magnets Fe and FeSn, at 1.7 and 2.6 times the measured."}, "notes": ["BoltzTraP2 interpolated the bands from 264 irreducible k-points. The sums over the Fermi surface are at 300 K, without spin–orbit coupling. The plasma frequency is Drude's, unscreened. All electrons are taken to have one mean free path λ, which isn't calculated. Correlations that make electrons heavier are left out."], "structure": {"cell": {"a": 4.479, "c": 15.998}, "sites": [["Sr", "3a", 0, 0, 0], ["Cu", "6c", 0, 0, 0.1894], ["In", "3b", 0, 0, 0.5]], "relaxed_in": "r²SCAN", "starting_structure": "a calculated one from the Alexandria database"}, "values": {"plasma_frequency_eV": 5.58, "rms_fermi_velocity_1e5_m_per_s": 7.35, "resistivity_times_mean_free_path_1e-16_ohm_m2": 13.1, "lowest_plasma_frequency_eV": 2.65, "highest_plasma_frequency_eV": 6.57, "resistivity_times_mean_free_path_along_best_axis_1e-16_ohm_m2": 9.94, "resistivity_times_mean_free_path_along_worst_axis_1e-16_ohm_m2": 35.3}, "ground_state": {"method": "r²SCAN", "program": "dft", "energy_above_hull_meV_per_atom": 72, "magnetic_order": "none"}, "notes_on_the_results": {"notes": ["The plasma frequency is 6.57 eV in the ab plane and 2.65 along c, with a root mean square of 5.58. On their own k-mesh, these sums have 0.51 states per eV and atom at the Fermi level.", "The resistivity times λ is 9.94 × 10⁻¹⁶ Ω m² in the ab plane and 35.3 along c, with a harmonic mean of 13.1."]}, "run_times": {"this_property": ["r²SCAN single point with band energies, 3 runs (4 atoms, 675 k-points): from 7 s (bands at 101 k-points) to 22 s (bands at 320 k-points) on 4 vCPUs (AMD EPYC), summing to 44 s.", "BoltzTraP2, band interpolation and Boltzmann transport, 2 runs (4 atoms, 3 bands): 9 s (101 irreducible k-points) and 11 s (264 irreducible k-points) on 4 vCPUs (Intel Xeon).", "Together these used 4.3 vCPU-minutes."]}}